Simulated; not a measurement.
{"formula": "Co(CH4N2S)2(SCN)2", "space_group": "P-1", "property": "refractive index and optical absorption", "method": {"name": "r²SCAN+rVV10 by independent particles, moved to HSE06's gap, without excitons, local fields, phonons or spin–orbit coupling", "program": "dft", "known_error": "We have no test on magnets, and in our tests on 54 other crystals with direct gaps over 1.2 eV, it missed the refractive index measured below the gap by 3% on average."}, "notes": ["HSE06 can open a false gap in a magnetic chalcogenide, pnictide or intermetallic compound of V, Cr, Fe, Co or Ni that is really a metal, or make a real gap far too wide: in one of our tests three times the measured one.", "The onsets share the error of HSE06's gap. In our tests on 44 magnetic insulators of 3d metals, HSE06 missed the measured gap, mostly an edge of absorption, by 0.7 eV on average, and was usually too wide.", "The remaining notes are on the crystal's structure and ground state.", "Without a U, the gap in r²SCAN+rVV10 of a compound with moments on an open d shell can be several times too narrow.", "r²SCAN+rVV10 can choose the wrong magnetic order, or give one to a crystal that really has none."], "caution": "Some of these results are doubtful; see the notes after them.", "values": {"refractive_index_at_long_wavelengths": 1.9, "electronic_permittivity": 3.61, "refractive_index_at_589_nm": 1.95, "refractive_index_at_589_nm_by_polarisation": {"at 35° from a": 1.73, "at 36° from b": 1.88, "at 33° from c": 2.21}, "birefringence_at_long_wavelengths": 0.44, "birefringence_at_589_nm": 0.475, "abbe_number": 24, "onset_of_direct_absorption_at_1_per_μm_eV": 3.47, "onset_above_band_gap_eV": 0.11, "onset_of_direct_absorption_at_10_per_μm_eV": 4.24, "direct_absorption_at_589_nm_per_μm": 0, "efficiency_of_an_ideal_solar_cell_0.5_μm_thick_by_direct_absorption_percent": 1.4}, "structure": {"cell": {"a": 3.785, "b": 7.47, "c": 10.063, "alpha": 92.1, "beta": 98.39, "gamma": 105.64}, "sites": [["Co", "1a", 0, 0, 0], ["C", "2i", 0.0587, 0.1799, 0.2902], ["C", "2i", 0.4744, 0.7036, 0.1946], ["N", "2i", 0.0954, 0.099, 0.1926], ["N", "2i", 0.4174, 0.4496, 0.7901], ["N", "2i", 0.4386, 0.8031, 0.3003], ["H", "2i", 0.3649, 0.4969, 0.6981], ["H", "2i", 0.3603, 0.9213, 0.2857], ["H", "2i", 0.4026, 0.5298, 0.8717], ["H", "2i", 0.5185, 0.7724, 0.3957], ["S", "2i", 0.0092, 0.2908, 0.424], ["S", "2i", 0.383, 0.7713, 0.0328]], "relaxed_in": "r²SCAN+rVV10", "starting_structure": "a measured one from the Crystallography Open Database"}, "ground_state": {"method": "r²SCAN+rVV10", "program": "dft", "energy_above_hull_meV_per_atom": 109, "magnetic_order": "antiferromagnetic"}, "notes_on_the_results": {"notes": ["Every transition is moved up by 1.99 eV, which makes the least direct gap 3.37 eV, as in HSE06. That is also its band gap.", "The transition across r²SCAN+rVV10's least direct gap is forbidden or nearly so: its Kane energy 2|p|²/m is under 0.01 eV. The first transition at that point whose mean Kane energy is 1 eV or more lies 2.32 eV higher.", "Some polarisation reaches 1 per μm at 3.42 eV, and each has done so by 3.68 eV. But they don't all reach it at once until 3.85 eV.", "Up to 10 eV, the mean ε₂, smoothed, has peaks of 1.4 at 4.3 eV, 2.3 at 5.9 eV, 4.7 at 6.7 eV and 6.1 at 7.7 eV.", "The shift exceeds the gap that it corrects, so the strength of the absorption near the edge is uncertain. Where that absorption is strong, the index is uncertain too, even at long wavelengths. In a magnet one shift for all transitions is crude, and those within an ion's own shell, which colour many such crystals, are missing. Local fields would lower the index and the absorption most for light polarised perpendicular to its chains."]}, "run_times": {"this_property": ["HSE06 single point with band energies (46 atoms, 18 k-points, bands at 8 k-points, spin-polarised): 83 s on 32 vCPUs (AMD EPYC).", "r²SCAN+rVV10 single point with independent-particle optics, 2 runs (46 atoms, 80 k-points, spin-polarised): 1.8 min (1 k-point for the optics, 67 empty bands) and 99 min (133 empty bands) on 16 vCPUs.", "Together these used 28 vCPU-hours."]}}